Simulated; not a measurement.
{"material": "amorphous SiO₂/largely crystalline HfO₂ with an oxide layer of 50% Tb and 50% Zr", "family": "dipole layers between amorphous silica and largely crystalline hafnia", "design": {"dopant": "Zr", "codopant": "Tb", "share": 50}, "added_cations_1e14_per_cm2": {"Tb": 3.63, "Zr": 3.63}, "method": "Learned potentials made this structure. NEP89 quenched the two films, and PET-MAD relaxed them, and then, with every mass set to 25 u, melted the middle of the stack at 5000 K, held it at 3200 K for 4.5 ps, cooled it to 1400 K in 9 ps and then to 100 K, and relaxed it. r²SCAN in our DFT code at 500 eV (PAW, Γ point, dipole correction) then relaxed it for up to 12 steps, towards 0.12 eV/Å. Atoms tagged 0 stayed where the potentials put them, and those tagged 2 moved as one body. The undoped stacks' and crystalline oxides' values were calculated beforehand in our DFT code, with the same PAW files. A threshold shift is the vacuum step of a blank, which is the same stack with a layer of HfO₂, less this stack's. The learned potential is poor for open 4f shells, so it melted Y in place of Tb, and only the DFT relaxation tells the two apart. There Tb is trivalent, with its 4f electrons held in the core, so their levels are left out of the gap.", "check_against_measurements": "This method missed its check: for six elements, differences between mean shifts were 0.32 V off, where 0.25 was allowed and predicting no change gives 0.44. That supports a large change's direction, and not its size. The other quantities are unchecked. No measured shift was compared for Tb. No measured shift was compared for Zr.", "limits": "There is no silicon channel, gate metal or fixed charge, and the layer was put at the interface by hand. The potentials have no explicit long-range electrostatics. PET-MAD's energies favour large dipoles more than r²SCAN's do, so it probably exaggerates differences between layers. The slab's free faces can set its gap. The melt's height is fixed by an assumed volume for each oxide, which the added thickness mostly repeats.", "note": "This is one small glass. Its step scatters from glass to glass by 0.6 to 1.2 V, depending on the layer, so only the mean of many is a prediction. A state's shares are as our DFT code divides it among the atoms, and another division would give other shares.", "caution": "Some of these results are doubtful; see the notes after them.", "zero_of_the_shifts": "The blank only adds HfO₂ to HfO₂, which should shift nothing, yet its vacuum step lies 0.26 ± 0.05 V from that of the stack with no layer, for an unknown cause. So the zero of these shifts is unsure by about that much, and those from the blank were mostly more negative than the measured ones.", "threshold_shift_of_all_cells_V": {"mean": -0.348, "standard_error": 0.06, "cells": 125, "mean_from_the_stack_with_no_layer": -0.085}, "r2SCAN": {"vacuum_step_hafnia_less_silica_eV": -1.004, "slab_gap_eV": 4.377, "highest_filled_state_shares": {"O": 0.96, "Si": 0.01, "Hf": 0.01, "Zr": 0.0, "Tb": 0.01}, "lowest_empty_state_shares": {"O": 0.41, "Si": 0.01, "Hf": 0.43, "Zr": 0.14, "Tb": 0.01}, "threshold_shift_V": -0.411, "largest_force_left_eV_per_angstrom": 0.439, "dopants": {"Tb": {"effective_coordination_number": 5.61, "oxygen_bond_angstrom": 2.315, "share_of_its_oxygens_on_Si": 0.39, "share_of_its_oxygens_on_Hf": 0.56}, "Zr": {"effective_coordination_number": 4.62, "oxygen_bond_angstrom": 2.052, "share_of_its_oxygens_on_Si": 0.4, "share_of_its_oxygens_on_Hf": 0.33}}, "Si_O_Si_bridges": 41, "oxygens_on_one_Si": 14, "O_O_bonds": 0}, "structure_from_the_learned_potentials": {"cell_angstrom": [10.5, 10.5, 29.0], "elements": "O O O O O Si Si O Si Si Si O Si Si O O O Si O Si Si O O Si Si Si O O O O O Si O O O O O O O O Si O O O Si O O O O O O O O Si O O O Si Si O Si Si Si O Si O Si O O O O O Hf O O O Hf O Hf O O O O O O O Hf O O O Hf Hf O O O O Hf O O O O O O Hf Hf O Hf O Hf O O Hf O O Hf Hf O O Hf O Hf O Hf O Hf O Hf O O Hf O Hf O O Hf O O O O O O O Hf Hf O O O Zr O O Tb Zr O O Tb Zr Tb O O O O Tb O O O Zr", "tags": "1010110000001111001011010011000100110011101000010101110010110100101101102112222212121122122122212121111111122221112221122112111222121212212112111111111111111111111111", "positions_angstrom": [[9.846, 7.727, 10.667], [6.463, 9.793, 5.222], [5.645, 7.074, 12.216], [7.145, 3.904, 5.602], [8.278, 6.26, 12.14], [9.322, 0.942, 8.954], [5.062, 9.721, 6.06], [4.737, 3.018, 6.146], [2.286, 0.317, 6.139], [1.471, 7.931, 7.408], [6.609, 5.971, 8.495], [3.157, 4.156, 7.876], [1.66, 4.796, 11.962], [9.652, 6.215, 11.25], [1.241, 8.279, 9.005], [2.925, 5.001, 12.936], [5.326, 6.929, 8.12], [5.747, 4.28, 6.337], [0.497, 5.95, 12.107], [3.699, 2.698, 7.335], [0.346, 8.921, 10.201], [4.621, 2.656, 11.184], [3.79, 0.089, 5.503], [8.234, 7.256, 16.488], [8.681, 3.822, 6.17], [6.807, 9.943, 8.489], [9.826, 10.166, 9.84], [0.948, 9.121, 13.785], [4.597, 8.189, 5.95], [6.177, 4.528, 7.888], [0.676, 4.201, 8.514], [3.875, 1.74, 10.032], [8.748, 3.639, 7.79], [8.982, 10.395, 5.282], [0.795, 3.421, 12.14], [6.789, 6.005, 10.05], [1.889, 9.407, 6.851], [8.011, 6.479, 7.774], [9.688, 2.32, 9.728], [7.69, 0.804, 8.925], [2.139, 3.952, 9.174], [4.516, 2.015, 8.554], [7.161, 2.087, 11.478], [9.978, 0.842, 7.499], [9.97, 1.032, 5.883], [5.452, 10.163, 7.599], [8.366, 7.775, 5.46], [2.39, 2.462, 9.81], [2.732, 6.909, 7.156], [1.362, 9.57, 11.315], [0.962, 0.732, 5.275], [0.599, 1.078, 13.262], [3.934, 0.195, 10.387], [1.556, 10.286, 12.806], [9.45, 2.54, 5.523], [2.49, 1.681, 7.013], [6.15, 4.611, 12.151], [7.912, 9.303, 5.8], [5.941, 2.966, 12.081], [6.581, 9.365, 10.002], [9.066, 6.73, 6.514], [6.746, 6.041, 11.641], [4.341, 6.862, 6.811], [4.889, 5.607, 5.906], [0.19, 2.729, 13.517], [9.337, 5.275, 5.832], [9.715, 3.825, 9.087], [5.798, 2.673, 13.657], [0.046, 7.358, 6.844], [2.252, 4.964, 10.432], [9.39, 5.013, 10.148], [7.828, 9.237, 7.434], [9.539, 9.294, 22.238], [1.383, 0.182, 18.473], [3.974, 3.964, 17.825], [0.152, 0.545, 21.959], [6.87, 7.544, 23.329], [5.719, 2.294, 23.769], [4.279, 2.292, 22.249], [2.911, 9.286, 23.711], [9.347, 9.25, 20.038], [0.467, 5.795, 23.774], [8.702, 10.16, 12.951], [5.719, 5.798, 23.769], [3.675, 7.436, 17.714], [9.242, 2.275, 20.168], [6.871, 4.045, 23.334], [2.91, 5.789, 23.722], [1.596, 2.37, 19.875], [0.152, 4.043, 21.962], [9.536, 2.295, 22.241], [2.881, 7.418, 19.579], [2.874, 0.543, 21.764], [5.399, 4.043, 21.953], [2.91, 2.285, 23.728], [1.09, 3.451, 14.639], [9.538, 5.795, 22.237], [1.012, 7.846, 19.002], [0.467, 2.292, 23.778], [3.632, 9.282, 20.073], [4.18, 2.326, 20.13], [3.873, 0.997, 17.93], [1.13, 5.424, 16.819], [2.313, 4.066, 15.994], [5.434, 2.401, 17.844], [3.773, 7.791, 13.943], [0.04, 2.144, 18.591], [5.4, 7.541, 21.943], [4.282, 5.791, 22.248], [2.877, 7.53, 21.763], [8.158, 2.298, 23.706], [7.788, 7.583, 19.607], [6.784, 9.302, 19.553], [4.047, 5.761, 20.105], [1.619, 7.54, 23.348], [1.617, 4.04, 23.354], [8.127, 4.044, 21.75], [3.462, 5.795, 15.6], [10.476, 9.278, 17.931], [8.127, 0.549, 21.749], [6.868, 0.545, 23.332], [9.242, 5.81, 20.065], [0.086, 5.899, 18.372], [8.158, 9.295, 23.699], [2.956, 4.004, 19.661], [9.242, 0.546, 18.153], [2.959, 0.683, 19.69], [2.874, 4.032, 21.77], [0.468, 9.292, 23.776], [4.284, 9.291, 22.24], [6.822, 2.1, 19.29], [1.619, 0.54, 23.35], [3.115, 0.05, 13.03], [0.155, 7.545, 21.954], [7.915, 4.116, 19.461], [5.719, 9.294, 23.762], [8.159, 5.798, 23.701], [6.19, 1.8, 16.156], [8.129, 7.542, 21.747], [6.779, 5.849, 19.436], [6.776, 4.027, 17.598], [5.397, 0.544, 21.947], [7.937, 0.4, 19.699], [2.278, 0.845, 16.518], [0.3, 0.379, 16.071], [8.537, 5.784, 15.98], [8.776, 8.567, 15.664], [4.51, 5.947, 13.768], [1.588, 5.455, 19.572], [9.172, 7.503, 17.941], [4.354, 9.126, 11.795], [9.831, 9.881, 14.589], [9.59, 3.969, 18.26], [9.152, 2.85, 13.972], [7.472, 3.789, 15.27], [2.843, 7.916, 15.86], [5.39, 5.842, 17.338], [5.923, 5.32, 15.079], [1.499, 2.692, 17.296], [3.437, 9.864, 15.789], [5.879, 10.27, 12.734], [4.855, 0.91, 14.518], [3.316, 2.178, 15.467], [6.807, 7.498, 17.207], [1.03, 8.403, 16.458], [7.413, 0.124, 11.563]]}, "structure_after_r2SCAN": {"cell_angstrom": [10.5, 10.5, 29.0], "elements": "O O O O O Si Si O Si Si Si O Si Si O O O Si O Si Si O O Si Si Si O O O O O Si O O O O O O O O Si O O O Si O O O O O O O O Si O O O Si Si O Si Si Si O Si O Si O O O O O Hf O O O Hf O Hf O O O O O O O Hf O O O Hf Hf O O O O Hf O O O O O O Hf Hf O Hf O Hf O O Hf O O Hf Hf O O Hf O Hf O Hf O Hf O Hf O O Hf O Hf O O Hf O O O O O O O Hf Hf O O O Zr O O Tb Zr O O Tb Zr Tb O O O O Tb O O O Zr", "tags": "1010110000001111001011010011000100110011101000010101110010110100101101102112222212121122122122212121111111122221112221122112111222121212212112111111111111111111111111", "positions_angstrom": [[9.772, 7.604, 10.614], [6.463, 9.793, 5.222], [5.526, 6.961, 12.166], [7.145, 3.904, 5.602], [8.196, 6.157, 12.157], [9.326, 0.891, 8.957], [5.062, 9.721, 6.06], [4.737, 3.018, 6.146], [2.286, 0.317, 6.139], [1.471, 7.931, 7.408], [6.609, 5.971, 8.495], [3.157, 4.156, 7.876], [1.486, 4.624, 12.005], [9.566, 6.12, 11.259], [1.225, 8.169, 8.992], [2.628, 4.685, 13.153], [5.326, 6.929, 8.12], [5.747, 4.28, 6.337], [0.403, 5.856, 12.14], [3.699, 2.698, 7.335], [0.268, 8.789, 10.136], [4.503, 2.548, 11.182], [3.79, 0.089, 5.503], [7.773, 7.138, 16.141], [8.681, 3.822, 6.17], [6.807, 9.943, 8.489], [9.821, 10.069, 9.77], [0.881, 8.928, 13.649], [4.597, 8.189, 5.95], [6.177, 4.528, 7.888], [0.676, 4.201, 8.514], [3.803, 1.67, 9.983], [8.748, 3.639, 7.79], [8.982, 10.395, 5.282], [0.568, 3.3, 12.13], [6.791, 6.001, 10.045], [1.889, 9.407, 6.851], [8.011, 6.479, 7.774], [9.712, 2.268, 9.712], [7.69, 0.785, 8.936], [2.128, 3.925, 9.178], [4.516, 2.015, 8.554], [7.071, 1.998, 11.398], [9.978, 0.842, 7.499], [9.97, 1.032, 5.883], [5.452, 10.163, 7.599], [8.366, 7.775, 5.46], [2.332, 2.405, 9.745], [2.732, 6.909, 7.156], [1.349, 9.356, 11.211], [0.962, 0.732, 5.275], [0.324, 0.826, 12.909], [3.827, 0.114, 10.262], [1.407, 10.128, 12.658], [9.45, 2.54, 5.523], [2.49, 1.681, 7.013], [6.04, 4.503, 12.047], [7.912, 9.303, 5.8], [5.858, 2.856, 12.018], [6.545, 9.302, 9.95], [9.066, 6.73, 6.514], [6.668, 5.951, 11.629], [4.341, 6.862, 6.811], [4.889, 5.607, 5.906], [-0.041, 2.414, 13.394], [9.337, 5.275, 5.832], [9.717, 3.774, 9.08], [5.733, 2.54, 13.592], [0.046, 7.358, 6.844], [2.212, 4.841, 10.534], [9.344, 4.92, 10.164], [7.828, 9.237, 7.434], [8.993, 9.083, 21.748], [0.935, 0.09, 17.922], [3.511, 3.877, 17.387], [-0.394, 0.333, 21.469], [6.325, 7.333, 22.839], [5.173, 2.083, 23.278], [3.734, 2.081, 21.759], [2.365, 9.074, 23.221], [8.844, 9.081, 19.625], [-0.079, 5.583, 23.284], [8.605, 9.869, 12.742], [5.174, 5.586, 23.278], [3.057, 7.428, 17.278], [8.734, 2.122, 19.657], [6.325, 3.834, 22.844], [2.364, 5.578, 23.232], [1.006, 2.072, 19.545], [-0.393, 3.831, 21.472], [8.99, 2.083, 21.751], [2.34, 7.206, 19.125], [2.328, 0.331, 21.274], [4.854, 3.831, 21.463], [2.365, 2.074, 23.237], [0.999, 2.681, 14.628], [8.992, 5.583, 21.747], [0.491, 7.633, 18.663], [-0.078, 2.08, 23.288], [3.13, 9.07, 19.616], [3.634, 2.141, 19.621], [3.429, 0.8, 17.485], [0.735, 5.405, 16.091], [2.131, 4.053, 15.637], [4.903, 2.249, 17.496], [3.444, 7.683, 13.654], [-0.436, 1.95, 18.131], [4.855, 7.329, 21.453], [3.736, 5.579, 21.758], [2.331, 7.319, 21.273], [7.612, 2.087, 23.216], [7.266, 7.374, 19.154], [6.291, 9.116, 19.089], [3.436, 5.532, 19.583], [1.073, 7.328, 22.858], [1.072, 3.828, 22.864], [7.581, 3.833, 21.26], [3.261, 5.797, 15.398], [10.029, 9.105, 17.795], [7.581, 0.337, 21.259], [6.322, 0.334, 22.842], [8.729, 5.583, 19.474], [-0.568, 5.638, 17.552], [7.612, 9.084, 23.209], [2.262, 3.745, 19.113], [8.762, 0.33, 17.738], [2.473, 0.461, 19.207], [2.329, 3.821, 21.28], [-0.078, 9.081, 23.286], [3.738, 9.079, 21.75], [6.272, 1.929, 18.953], [1.074, 0.329, 22.86], [2.94, 0.016, 12.888], [-0.391, 7.334, 21.464], [7.429, 3.937, 19.028], [5.174, 9.083, 23.272], [7.613, 5.587, 23.211], [6.01, 1.518, 16.032], [7.583, 7.331, 21.257], [6.222, 5.679, 19.111], [6.267, 3.887, 17.277], [4.852, 0.333, 21.457], [7.384, 0.237, 19.214], [1.828, 0.982, 16.03], [-0.156, 0.487, 15.631], [8.33, 5.647, 15.916], [8.14, 8.31, 15.115], [4.321, 5.854, 13.622], [0.962, 5.165, 18.793], [8.69, 7.453, 17.542], [4.148, 9.008, 11.683], [9.632, 9.547, 14.461], [9.049, 3.692, 17.636], [8.951, 2.726, 13.836], [7.19, 3.526, 15.146], [2.237, 7.87, 15.427], [4.855, 5.741, 17.118], [5.728, 5.246, 14.869], [1.252, 2.786, 17.166], [2.794, 9.792, 15.478], [5.701, 10.138, 12.65], [4.694, 0.744, 14.412], [3.333, 2.213, 15.332], [6.357, 7.308, 16.889], [0.27, 8.331, 16.034], [7.262, 0.019, 11.522]]}, "notes_on_the_results": {"known_limit": "Where our DFT code holds a lanthanide's 4f shell in the core, it uses pslibrary's PAW files with an added f projector. That projector was set by agreement with VASP, so a repeat in VASP isn't wholly independent. "}, "run_times": ["melt and quench of 2 cells with the learned potential PET-MAD, 64 runs (166 atoms): 2,493 to 5,575 s each on 4 vCPUs (AMD EPYC, Intel Xeon).", "r²SCAN relaxation in our DFT code, 127 runs (166 atoms): 112 to 939 s each on 16 vCPUs (AMD EPYC, Intel Xeon).", "HSE06 single point in our DFT code, 4 runs (166 atoms): 434 to 899 s each on 16 vCPUs (AMD EPYC, Intel Xeon)."]}